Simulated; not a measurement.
{"formula": "Mn2CrTi3(PO4)6", "space_group": "R3", "property": "band gap and magnetic moments under pressure", "method": {"name": "r²SCAN+U (U = 1.7 eV on Mn, 1 eV on Cr and 1.4 eV on Ti), from cells of slightly less and more volume with the shape and atoms relaxed, at 0 K", "program": "dft", "known_error": "In our tests of r²SCAN on nine mostly stiff crystals without moments, the gap's dE/d ln V was on average 1.0 eV from the measured one and its dE/dP 7 meV per GPa, though a soft crystal's error per GPa can be many times that, and those tests say nothing of a magnet's slopes."}, "notes": ["The remaining notes are on the crystal's structure and ground state.", "In our tests on oxides, the gap in r²SCAN with a U missed measured ones by 0.5 eV on average, and was about as often too wide as too narrow.", "r²SCAN+U can choose the wrong magnetic order, or give one to a crystal that really has none."], "caution": "Some of these results are doubtful; see the notes after them.", "values": {"gap_slope_with_pressure_meV_per_GPa": null, "gap_slope_with_log_volume_eV": null, "least_direct_gap_slope_with_log_volume_eV": null, "log_moment_slope_with_log_volume": 0.1, "hydrostatic_bulk_modulus_GPa": 137}, "structure": {"cell": {"a": 8.583, "c": 20.903}, "sites": [["Mn", "3a", 0, 0, -0.0009], ["Mn", "3a", 0, 0, 0.4969], ["Cr", "3a", 0, 0, 0.6393], ["Ti", "3a", 0, 0, 0.1456], ["Ti", "3a", 0, 0, 0.3566], ["Ti", "3a", 0, 0, 0.8525], ["P", "9b", 0.0051, 0.2923, 0.7469], ["P", "9b", 0.0009, 0.7047, 0.2502], ["O", "9b", -0.0055, 0.8086, 0.1908], ["O", "9b", 0.0116, 0.2002, 0.6865], ["O", "9b", 0.0116, 0.832, 0.9185], ["O", "9b", 0.0271, 0.1949, 0.4218], ["O", "9b", 0.1335, 0.6698, 0.9776], ["O", "9b", 0.1402, 0.4878, 0.4737], ["O", "9b", 0.1697, 0.4855, 0.7454], ["O", "9b", 0.1712, 0.6905, 0.242]], "relaxed_in": "r²SCAN+U (U = 1.7 eV on Mn, 1 eV on Cr and 1.4 eV on Ti)", "starting_structure": "a calculated one from the Materials Project"}, "ground_state": {"method": "r²SCAN+U", "program": "dft", "energy_above_hull_meV_per_atom": 0, "band_gap_eV": 0.77, "magnetic_order": "ferrimagnetic", "kind_of_order_is_decided_in_this_method": false}, "notes_on_the_results": {"notes": ["With 2% less and more volume (steps of 0.02 in ln V), and the shape and atoms relaxed, in the same magnetic order, the pressure changes by +2.81 and −2.66 GPa, which is a bulk modulus of 137 GPa. Each 1% of volume changes a by 0.29% and c by 0.43%.", "The r²SCAN+U gap changes by +8 meV when squeezed and by +14 meV when stretched. Those make no single slope. The squeezed side alone gives a dE/d ln V of −0.42 eV and the stretched side 0.69, and neither counts as a result.", "The least direct gap changes by +8 meV when squeezed and by +14 meV when stretched. Those make no single slope. The squeezed side alone gives a dE/d ln V of −0.42 eV and the stretched side 0.69, and neither counts as a result.", "The integral of the spin density's size, which is 0.39 μB per atom, changes by −0.19% when squeezed and by +0.19% when stretched, so d ln m/d ln V is 0.10. The net moment doesn't change.", "The remaining notes are on the crystal's structure and ground state.", "The magnetic order is undecided, since the lowest states are too close to rank with confidence."]}, "run_times": {"this_property": ["r²SCAN+U relaxation in a fixed cell, 5 runs (36 atoms, 98 k-points, spin-polarised): from 52 s (2 steps) to 3.0 min (9 steps) on 16 vCPUs (AMD EPYC), summing to 10 min.", "r²SCAN+U single point with band energies, 3 runs (36 atoms, 98 k-points, bands at 30 k-points, spin-polarised): 52 to 58 s each on 16 vCPUs (AMD EPYC), summing to 2.8 min.", "Together these used 3.4 vCPU-hours."]}}